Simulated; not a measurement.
{"formula": "La2Au4AlSi3", "space_group": "P-4m2", "property": "relaxed structure and formation energy", "method": {"name": "r²SCAN", "program": "our DFT code", "known_error": "On alloys and other crystals with few anions or none in our tests, it missed measured formation enthalpies by 0.05 eV per atom and volumes by 1.5% on average. Its competing phases and elements may have used any of our builds. Put on one zero, their energies agreed within 0.13 meV per atom in nine of ten, but about one magnetic run in fifty ended in another state."}, "notes": ["A learned potential took the relaxation's first steps, and DFT finished it. No distortion of lower symmetry was looked for, except any that an order of spins or orbitals brings, so the crystal may be unstable against one.", "The values with spin–orbit coupling rest on a further run, with no atom moved. All the others leave it out. In our tests on six compounds, our DFT code and VASP differed by 0.01 eV per atom on average in the coupling's effect on the formation energy.", "The hull is built from a list of measured and predicted phases of these elements, in the same method. Most of those were relaxed by a learned potential and then loosely by DFT, which in a few left the potential's cell as it was.", "In our tests the cohesive energies of 22 transition metals missed by 0.4 eV per atom on average, and a compound carries its elements' errors in proportion.", "The states at the Fermi level are averaged over about 0.1 eV.", "A label such as Au1 counts that element's sites, in the structure's order.", "The formation energy is relative to double hcp La, fcc Au, fcc Al and diamond Si.", "Our list of phases has no other structure of this formula, so none was compared."], "values": {"formation_energy_eV_per_atom": -0.736, "energy_above_hull_meV_per_atom": 10, "cohesive_energy_eV_per_atom": 4.65, "band_gap_eV": 0.0, "states_at_fermi_level_per_eV_per_atom": 0.31, "unenhanced_sommerfeld_coefficient_mJ_per_K2_per_mol_of_atoms": 0.74, "density_g_per_cm3": 9.86, "volume_Å3_per_atom": 19.82, "magnetic_order": "none", "formation_energy_with_spin_orbit_eV_per_atom": -0.77, "band_gap_with_spin_orbit_eV": 0.0, "states_at_fermi_level_with_spin_orbit_per_eV_per_atom": 0.32, "dimensions_of_bonding": 3, "is_polar": false, "nearest_neighbours_Å": {"Au–Si": 2.49, "Au–Al": 2.56, "La–Si": 3.29}, "neighbours": {"La": "6 Si (4 at 3.29 and 2 at 3.45 Å), 8 Au (4 at 3.35 and 4 at 3.36 Å) and 2 Al at 3.45 Å [1 more Si at 3.95 Å]", "Au1 and Au2": "4 Si at 2.58 Å, 4 Au at 3.08 Å and 4 La at 3.36 Å", "Au3": "3 Si (1 at 2.49 and 2 at 2.56 Å), 2 Al at 2.56 Å and 4 La at 3.35 Å", "Al": "4 Au at 2.56 Å, 4 Si at 3.08 Å and 4 La at 3.45 Å", "Si1": "4 Au at 2.56 Å, 4 Al at 3.08 Å and 4 La at 3.45 Å", "Si2": "5 Au (1 at 2.49 and 4 at 2.58 Å) and 4 La at 3.29 Å [1 more La at 3.95 Å]"}, "lowest_mixture_of_other_formulas": [{"formula": "LaAu2Si2", "space_group": "I4/mmm", "share_of_atoms": 0.5, "formation_energy_eV_per_atom": -0.693, "structure_is_from": "the Materials Project"}, {"formula": "LaAu2AlSi", "space_group": "P4/nmm", "share_of_atoms": 0.5, "formation_energy_eV_per_atom": -0.8, "structure_is_by_analogy": true}], "energy_above_that_mixture_meV_per_atom": 10}, "structure": {"cell": {"a": 4.354, "c": 10.455}, "sites": [["La", "2g", 0, 0.5, 0.2445], ["Au", "1a", 0, 0, 0], ["Au", "1b", 0.5, 0.5, 0], ["Au", "2g", 0, 0.5, 0.6287], ["Al", "1c", 0.5, 0.5, 0.5], ["Si", "1d", 0, 0, 0.5], ["Si", "2g", 0, 0.5, 0.867]], "relaxed_in": "r²SCAN", "before_relaxation": {"source": "a calculated one from the Alexandria database", "space_group": "P-4m2", "cell": {"a": 4.377, "c": 10.512}, "sites": [["La", "2g", 0, 0.5, 0.2448], ["Au", "1a", 0, 0, 0], ["Au", "1b", 0.5, 0.5, 0], ["Au", "2g", 0, 0.5, 0.6297], ["Al", "1c", 0.5, 0.5, 0.5], ["Si", "1d", 0, 0, 0.5], ["Si", "2g", 0, 0.5, 0.8667]]}}, "notes_on_the_results": {"notes": ["No lower state came from starting with parallel or opposed spins."]}, "run_times": {"relaxation_and_ground_state": ["The learned potential PET-MAD, first guess at the structure, which DFT may not use (10 atoms): 13 s on 4 vCPUs (AMD EPYC).", "Our DFT code, r²SCAN single point, 8 runs (10 atoms): from 13 s (192 k-points, light settings) to 30 s (192 k-points, spin-polarised, light settings) on 4 vCPUs (AMD EPYC), summing to 2.8 min.", "Our DFT code, r²SCAN single point, 4 runs (20 atoms, spin-polarised, light settings): from 17 s (98 k-points) to 24 s (96 k-points) on 16 vCPUs (AMD EPYC), summing to 78 s.", "Our DFT code, r²SCAN relaxation (10 atoms, 196 k-points, 5 steps): 34 s on 4 vCPUs (AMD EPYC).", "Our DFT code, r²SCAN relaxation (10 atoms, 432 k-points, 4 steps): 15 s on 16 vCPUs (AMD EPYC).", "Our DFT code, r²SCAN single point with band energies (10 atoms, 256 k-points, bands at 115 k-points): 19 s on 16 vCPUs (AMD EPYC).", "Our DFT code, r²SCAN single point with density of states (10 atoms, 147 k-points, 1,176-point k-mesh for the density of states): 15 s on 16 vCPUs (AMD EPYC).", "Our DFT code, r²SCAN+SOC single point with density of states (10 atoms, 147 k-points, 1,176-point k-mesh for the density of states): 38 s on 16 vCPUs (AMD EPYC).", "Together these used 58 vCPU-minutes."]}}